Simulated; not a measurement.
{"step": "Ru(dmbd)(CO)3* → Ru(CH3C(CH2)C(CH2)CH2)(CO)3* + H*", "covered_by": "Ru*, 36 in the cell, or 22.3 a nm²", "abbreviations": {"dmbd": "2,3-dimethylbutadiene, C6H10"}, "face": "RuAl(100)", "about": "Part of a network of reactions for the thermal atomic layer deposition of RuAl on itself. The slab was cut from the crystal at rev-vdW-DF2's lattice (a = 2.993 Å), and is 8.8 Å thick, with its lowest 57% of atoms held and Al outermost. In rev-vdW-DF2 it had the lowest surface energy of 8 endings of 5 low-index faces that aren't polar, each in its smallest cell, at chemical potentials midway between those of the film's equilibria with its two neighbouring solids. In rev-vdW-DF2's tests of this slab with Cl, CO and an adatom, a finer k-mesh than the energies' moved an energy of adsorption by up to 0.02 eV (0.9%), a wider cell (where the site was the same) by 0.02 eV (0.9%), and more held layers by 0.02 eV (1.2%), where the percentages are of those energies' mean size.", "method": "Plane-wave PAW DFT in our DFT code. rev-vdW-DF2 made the structures and vibrations, from starts that learned potentials proposed, and r²SCAN+rVV10, optB88-vdW and RPBE are single points on those structures. optB88-vdW is close kin to rev-vdW-DF2, so their agreement shows little. RPBE has no dispersion, so it binds large fragments too weakly, to the slab and to each other. A star marks what is adsorbed. Energies are electronic, with no zero-point energy unless they say so. PET-MAD ran with D3 dispersion. The slab is Al72Ru54, with its lowest 72 atoms held, in a cell of 1.61 nm² by 30 Å, with a dipole correction. Its k-mesh is 2×2 shifted for structures and 3×3 for energies, which are extrapolated from a Gaussian smearing of 0.2 eV. Each energy had a search for lower electronic states. rev-vdW-DF2's also tested for a magnet, and the other methods have spin only where it found one. In a bond or a structure the slab's atoms are marked (s) and the layer's (l), and z is from the slab's highest atom under the layer alone. Atoms count as bonded within 1.22 times the sum of their covalent radii plus 0.1 Å, and hollows of different stacking aren't told apart. Wavenumbers are with the slab held still, so by the reduced mass the stretch of a bond to one of its atoms is too low, by up to about half where that atom is much the lighter. The layer is held still too, so the stretch of a heavy atom's bond to one of its light atoms can be several times too low. The layer serves as the surface. Its atoms stay near their places in the lowest arrangement found in which all touch the slab, and none of the slab's moves by over about 1.8 Å. Each energy is taken against that layer alone. Whatever the equation names is added to the whole layer. Whether such a layer would form, or last at a process's temperature, isn't tested here. Each reactant and product is at its lowest found, in a cell of its own with the whole layer.", "the_layer_alone_in_rev-vdW-DF2": {"copies_by_their_bonds": {"Ru to 4 Al and 1 Ru": 18, "Ru to 1 Al": 10, "no bond to the slab": 8}, "contacts_of_bonding_length_between_copies": {"Ru–Ru": 124}}, "search": "The learned potential PET-MAD began 18 scans and 40 guesses with the bonds half made, and refined the lowest. Another search began from a low pose of Ru(dmbd)(CO)3* that DFT had relaxed. DFT tried only the lowest few paths, and a lower one may exist. Moves between sites are taken to be faster than the step.", "known_errors": ["Against 15 barriers of small molecules on Ru, Rh, Ir and NiAl, derived from measurements (three are those of functionals that match molecular beams, one of them RPBE), the mean absolute error was 0.41 eV (46% of the mean size) in rev-vdW-DF2, 0.50 (55%) in r²SCAN+rVV10, 0.35 (39%) in optB88-vdW and 0.16 (18%) in RPBE. On average rev-vdW-DF2 put the 7 from the gas 0.56 eV (77%) too low, the 5 splittings on the surface 0.29 eV (31%) too low and the 3 recombinations 0.28 eV (22%) too high. In rev-vdW-DF2, 29 differences between them of over 0.2 eV (0.87 on average) were 58% off, and 86% had the right sign. So rev-vdW-DF2 missed our pass mark (0.2 eV and 25%, with differences under 50% off and 85% right in sign). RPBE met it. Trends between faces are barely tested. No measured case had a halogen, a precursor or a large ligand, or was on Mo or a silicide.", "In all 26 whole reactions that were checked against tabulated enthalpies (of metal halides, carbonyls and RuO₄), all four methods put the way from the gaseous precursor to the film too far uphill, by a mean 1.6 to 1.9 eV a molecule (47% to 57% of the mean size). Their spread doesn't show this error, and how it's shared among the steps is unknown.", "That check is of clean faces. Among spectators only two values were checked, water's binding among O on Ru and CO's barrier to burning among O on Rh (with 0.44 of a layer, against the measured 0.5), and the mean absolute error was 0.18 eV (20% of the mean size) in rev-vdW-DF2, 0.33 (37%) in r²SCAN+rVV10, 0.18 (21%) in optB88-vdW and 0.27 (30%) in RPBE. These are too few for a pass.", "A lower arrangement may exist. A fragment that is no step's reactant has seldom had such a start.", "Of 161 random states and tops on covered faces, a search twice as long from another seed found one lower by over 0.1 eV for 29 (18%), by 1.12 eV at most, and only a higher one for 25. It found one for 1 of the 2 that had none.", "In 14 random cases with no spin in the narrower cells, VASP's r²SCAN+rVV10 gave the saddles' heights over their two ends within 0.008 eV of this program's on average (1.0% of their mean size), and 0.04 eV at worst."], "outcome": "The top is a saddle that was converged on DFT's forces, with a negative curvature along its mode. DFT relaxations from its two sides gave the structures before and after it. Those could stop at 0.05 eV/Å, so either may be a shelf and no true minimum.", "top_above_the_reactants_eV": {"covered": {"rev-vdW-DF2": 0.28, "r²SCAN+rVV10": 0.31, "optB88-vdW": 0.35, "RPBE": 0.35, "range": "0.07 eV, 22% of their mean size (0.07 eV without RPBE)"}, "clean": {"rev-vdW-DF2": 0.89, "r²SCAN+rVV10": 0.91, "optB88-vdW": 0.95, "RPBE": 1.11}}, "top_above_the_free_molecule_eV": {"covered": {"rev-vdW-DF2": -5.16, "r²SCAN+rVV10": -5.18, "optB88-vdW": -4.91, "RPBE": -2.41, "range": "2.77 eV, 63% of their mean size (0.27 eV without RPBE)", "signs": "agree"}, "clean": {"rev-vdW-DF2": -0.51, "r²SCAN+rVV10": -0.47, "optB88-vdW": -0.64, "RPBE": 1.25}}, "rise_of_the_top_from_the_clean_face_eV": {"rev-vdW-DF2": -4.65, "r²SCAN+rVV10": -4.71, "optB88-vdW": -4.27, "RPBE": -3.66, "range": "1.05 eV, 24% of their mean size (0.44 eV without RPBE)", "signs": "agree"}, "rates": {"about": "By transition-state theory, at kT/h over the highest in free energy of the top and the two sides, with no tunnelling, diffusion or count of equivalent paths. Where two fragments meet, a constant is per site, and is to be multiplied by both coverages. The adsorbate's atoms vibrate harmonically on a rigid slab, with imaginary modes and those under 50 cm⁻¹ raised to that, which understates the entropy of what is loosely bound. They leave out the layer's own vibrations and the entropy of its arrangements. The products apart have no energy here, so no rise to them is counted.", "°C": [200, 300, 400], "forward": {"rev-vdW-DF2_zero_point_change_to_the_top_eV": -0.13, "rev-vdW-DF2_prefactor_over_the_top_at_300_°C_per_s": "7.7e+12", "log10_rate_constant_per_s": {"rev-vdW-DF2": [11.3, 11.6, 11.8], "r²SCAN+rVV10": [10.9, 11.3, 11.6], "optB88-vdW": [10.5, 10.9, 11.3], "RPBE": [10.5, 11.0, 11.3], "range": [0.8, 0.7, 0.5], "range_without_RPBE": [0.8, 0.7, 0.5]}}, "from_the_gas": {"about": "Of an ideal gas that is trapped at every collision, and then either leaves or takes this step, on 15 sites a nm².", "collisions_per_site_and_s_at_10_Pa": [4900.0, 4500.0, 4100.0], "log10_chance_per_collision": {"rev-vdW-DF2": [0.0, 0.0, 0.0], "r²SCAN+rVV10": [0.0, 0.0, 0.0], "optB88-vdW": [0.0, 0.0, 0.0], "RPBE": [0.0, 0.0, 0.0], "range": [0.0, 0.0, 0.0], "range_without_RPBE": [0.0, 0.0, 0.0]}}}, "in_rev-vdW-DF2": {"apart": {"Ru(dmbd)(CO)3*": "Ru to 4 Ru; C to 1 Ru (×3); H to 1 Ru; C to 2 Ru; O to 1 Ru"}, "along_the_path": {"before": {"eV_against_the_top_on_the_structures_mesh": -0.28, "parting_C6–H9_Å": 1.11, "bonded": "Ru to 4 Ru; C to 1 Ru (×3); H to 1 Ru; C to 2 Ru; O to 1 Ru"}, "top": {"eV_against_the_top_on_the_structures_mesh": 0.0, "parting_C6–H9_Å": 1.47, "bonded": "Ru to 4 Ru; C to 1 Ru (×4); H to 1 Ru; C to 2 Ru; O to 1 Ru"}, "after": {"eV_against_the_top_on_the_structures_mesh": -0.73, "parting_C6–H9_Å": 2.66, "bonded": "Ru to 4 Ru; C to 1 Ru (×3); C to 2 Ru (×2); H to 2 Ru; O to 2 Ru"}}, "at_the_top": {"bonds_to_the_slab_Å": {"Ru1–Ru(l)": [2.74, 2.84, 2.88, 2.9], "C2–Ru(l)": [2.1], "C5–Ru(l)": [2.23], "C6–Ru(l)": [2.27], "H9–Ru(l)": [1.71], "C18–Ru(l)": [2.05, 2.1], "O19–Ru(l)": [2.28], "C22–Ru(l)": [2.01]}, "own_bonds_Å": {"C2–C5": 1.51, "C5–C6": 1.5, "Ru1–C10": 2.25, "C5–C10": 1.51, "Ru1–C11": 2.18, "C10–C11": 1.42, "C10–C14": 1.52, "Ru1–C18": 2.08, "C18–O19": 1.29, "Ru1–C20": 1.87, "C20–O21": 1.16, "Ru1–C22": 2.1, "C22–O23": 1.19}, "bader_charge_e": -1.1, "bader_charges_e": {"Ru1": 0.55, "C2": -0.19, "C5": -0.09, "C6": -0.15, "C10": -0.07, "C11": -0.12, "C14": 0.03, "C18": 0.33, "O19": -1.06, "C20": 0.95, "O21": -1.11, "C22": 0.71, "O23": -1.1}, "work_function_eV": {"the_layer_alone": 5.03, "with_it": 4.88}, "moment_of_the_cell_μB": {"the_layer_alone": 4.89, "with_it": 3.09}, "wavenumbers_cm-1": "933i 56 57 73 99 102 121 128 146 153 165 212 241 258 278 287 292 300 366 374 389 394 408 416 428 440 479 482 490 500 520 532 574 587 652 711 737 797 869 929 957 968 976 1004 1019 1095 1142 1153 1205 1243 1312 1351 1362 1372 1428 1453 1463 1734 1752 1978 2907 2914 2920 2989 2999 3006 3012 3030 3097", "structure_Å": "Ru1 0.00 0.00 5.00; C2 -0.82 -4.11 5.03; H3 -0.48 -5.12 5.33; H4 -1.75 -3.86 5.56; C5 0.25 -3.06 5.19; C6 1.65 -3.60 5.30; H7 1.71 -4.70 5.38; H8 2.20 -3.18 6.15; H9 2.80 -3.02 4.58; C10 -0.11 -1.94 6.13; C11 -1.39 -1.33 6.03; H12 -2.11 -1.68 5.29; H13 -1.83 -0.88 6.92; C14 0.58 -1.92 7.49; H15 0.11 -1.17 8.14; H16 1.65 -1.69 7.44; H17 0.46 -2.91 7.96; C18 -1.49 1.33 4.41; O19 -2.34 2.20 4.83; C20 0.11 1.06 6.53; O21 0.16 1.74 7.47; C22 2.09 -0.06 5.17; O23 2.88 -0.09 6.06; Ru(l) -0.03 1.89 3.01; Ru(l) 2.17 -0.05 3.17; Ru(l) 0.33 -2.20 3.14; Ru(l) -1.95 0.05 2.87; Ru(l) -1.40 -4.39 3.04; Ru(l) 2.40 -3.93 3.18; Ru(l) -3.84 2.21 3.12"}}, "notes": ["Ru(dmbd)(CO)3* is bound differently on the clean face (Ru to 1 Al; C to 1 Al; O to 1 Al (×2)), so the two faces' values are of unlike states."], "doubts": ["Some of these results are doubtful; see the notes after them."], "notes_on_the_results": {"doubts": ["Ru(dmbd)(CO)3* has a moment in r²SCAN+rVV10 that differs from rev-vdW-DF2's by over 2 μB, so that energy may include the slab's own magnetism.", "In rev-vdW-DF2 1 of 4 starts of Ru(dmbd)(CO)3* didn't stay as they were. The lowest of those became Ru(dmbd)(CO)2* + CO*, 0.57 eV below the given state, which may be short-lived.", "On PET-MAD 16 of 112 starts of Ru(dmbd)(CO)3* broke up, so it may split as it lands. Its state is only the lowest that stayed whole.", "The top has a moment in r²SCAN+rVV10 that differs from rev-vdW-DF2's by over 2 μB, so that energy may include the slab's own magnetism.", "The layer alone has a moment in r²SCAN+rVV10 and RPBE that differs from rev-vdW-DF2's by over 2 μB, so that energy may include the slab's own magnetism."]}, "run_times": ["a search for a fragment's layers with the learned potential PET-MAD (164 atoms): 3,886 s on 16 vCPUs (AMD EPYC).", "anneals by molecular dynamics, and relaxations with a learned potential, and not DFT (162 atoms): 92 s on one shared H100.", "relaxations with a learned potential, and not DFT (162 atoms): 1 s on one shared H100.", "rev-vdW-DF2 relaxation of a slab in our DFT code, 3 runs (162 atoms): 983 to 1,100 s each on 16 vCPUs (AMD EPYC, Intel Xeon).", "rev-vdW-DF2 single point on a slab in our DFT code, with a search for lower electronic states, 3 runs (162 to 185 atoms): 1,138 to 6,547 s each on 32 vCPUs (AMD EPYC, Intel Xeon).", "a search for a fragment's poses with the learned potential PET-MAD (185 atoms): 2,442 s on 16 vCPUs (AMD EPYC).", "a search for a step's saddles with the learned potential PET-MAD, 2 runs (185 atoms): 2,067 to 3,020 s each on 16 vCPUs (AMD EPYC).", "rev-vdW-DF2 search for a saddle and its ends in our DFT code, with the learned potential PET-MAD choosing the steps, 2 runs (185 atoms): 16,133 to 19,223 s each on 16 vCPUs (Intel Xeon).", "r²SCAN+rVV10 single point on a slab in our DFT code, with a search for lower electronic states, 2 runs (162 to 185 atoms): 793 to 2,678 s each on 32 vCPUs (AMD EPYC).", "optB88-vdW single point on a slab in our DFT code, with a search for lower electronic states, 2 runs (162 to 185 atoms): 394 to 438 s each on 32 vCPUs (AMD EPYC).", "RPBE single point on a slab in our DFT code, with a search for lower electronic states, 2 runs (162 to 185 atoms): 262 to 288 s each on 32 vCPUs (AMD EPYC).", "rev-vdW-DF2 single point on a slab in our DFT code, with a search for lower electronic states (162 atoms): 804 s on 16 vCPUs (Intel Xeon).", "rev-vdW-DF2 force constants of an adsorbate by finite differences in our DFT code, 4 runs (185 atoms): 2,955 to 9,743 s each on 16 vCPUs (AMD EPYC, Intel Xeon)."]}